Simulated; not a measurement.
{"material": "amorphous SiO₂/largely crystalline HfO₂ with an oxide layer of 75% Sc and 25% C", "family": "dipole layers between amorphous silica and largely crystalline hafnia", "design": {"dopant": "Sc", "codopant": "C", "share": 25}, "added_cations_1e14_per_cm2": {"C": 1.81, "Sc": 5.44}, "method": "Learned potentials made this structure. NEP89 quenched the two films, and PET-MAD relaxed them, and then, with every mass set to 25 u, melted the middle of the stack at 5000 K, held it at 3200 K for 4.5 ps, cooled it to 1400 K in 9 ps and then to 100 K, and relaxed it. r²SCAN at 500 eV (PAW, Γ point, dipole correction) then relaxed it for up to 12 steps, towards 0.12 eV/Å. Atoms tagged 0 stayed where the potentials put them, and those tagged 2 moved as one body. The undoped stacks' and crystalline oxides' values were calculated beforehand in the DFT code, with the same PAW files. A threshold shift is the vacuum step of a blank, which is the same stack with a layer of HfO₂, less this stack's. In trials with C alone, no chain of bonds joined the silica to the hafnia in 12 of 16 cells. The shift of such a cell is that of two separate faces with the oxide between them, and not of a bonded gate stack. About half of the carbon was free CO₂.", "check_against_measurements": "This method missed its check: for six elements, differences between mean shifts were 0.32 V off, where 0.25 was allowed and predicting no change gives 0.44. That supports a large change's direction, and not its size. The other quantities are unchecked. No measured shift was compared for C. Measured with Sc alone, in other stacks: −0.05 V for a whole film of its oxide, with fixed charge taken out (Adachi et al., ECS Transactions 11(4), 157, 2007).", "limits": "There is no silicon channel, gate metal or fixed charge, and the layer was put at the interface by hand. The potentials have no explicit long-range electrostatics. PET-MAD's energies favour large dipoles more than r²SCAN's do, so it probably exaggerates differences between layers. The slab's free faces can set its gap. The melt's height is fixed by an assumed volume for each oxide, which the added thickness mostly repeats.", "note": "This is one small glass. Its step scatters from glass to glass by 0.6 to 1.2 V, depending on the layer, so only the mean of many is a prediction. A state's shares are as the DFT code divides it among the atoms, and another division would give other shares.", "zero_of_the_shifts": "The blank only adds HfO₂ to HfO₂, which should shift nothing, yet its vacuum step lies 0.26 ± 0.05 V from that of the stack with no layer, for an unknown cause. So the zero of these shifts is unsure by about that much, and those from the blank were mostly more negative than the measured ones. This layer's mean shift is negative from the blank and positive from the stack with no layer, so the calculation doesn't show which way it moves a threshold.", "threshold_shift_of_all_cells_V": {"mean": -0.112, "standard_error": 0.085, "cells": 128, "mean_from_the_stack_with_no_layer": 0.152}, "r2SCAN": {"vacuum_step_hafnia_less_silica_eV": -0.677, "slab_gap_eV": 3.916, "highest_filled_state_shares": {"Si": 0.0, "O": 0.94, "Hf": 0.02, "Sc": 0.04, "C": 0.0}, "lowest_empty_state_shares": {"Si": 0.0, "O": 0.4, "Hf": 0.6, "Sc": 0.0, "C": 0.0}, "threshold_shift_V": -0.949, "largest_force_left_eV_per_angstrom": 0.095, "dopants": {"C": {"effective_coordination_number": 2.92, "oxygen_bond_angstrom": 1.282, "share_of_its_oxygens_on_Si": 0.0, "share_of_its_oxygens_on_Hf": 0.5}, "Sc": {"effective_coordination_number": 4.93, "oxygen_bond_angstrom": 2.085, "share_of_its_oxygens_on_Si": 0.0, "share_of_its_oxygens_on_Hf": 0.84}}, "Si_O_Si_bridges": 48, "oxygens_on_one_Si": 0, "O_O_bonds": 0}, "structure_from_the_learned_potentials": {"cell_angstrom": [10.5, 10.5, 29.0], "elements": "Si Si O O Si O O Si O Si Si Si O O O O Si Si O O O O Si O O O O O Si O Si O O O O O Si O Si O Si O O O O O O O O O Si O Si Si Si Si O Si O O O O O Si Si O O O O O O Si O O O O O O Hf O O O O O Hf O O Hf O Hf O O Hf O O O Hf Hf O Hf Hf O O Hf O O O O Hf Hf O Hf Hf Hf O O O O Hf O O O O O O O Hf O Hf Hf O O Hf O O O O Hf Hf Hf O Hf O O O O Sc Sc C O O O O O Sc Sc O O C O O O Sc O Sc", "tags": "100111101110010111010010101001011010100111000111111010001110000100111010112212212112222221111121121222211212222121211112221111112122212121211122111111111111111111111", "positions_angstrom": [[7.157, 4.192, 12.016], [10.06, 7.42, 6.21], [2.42, 7.739, 7.348], [3.651, 8.204, 9.703], [10.298, 0.886, 12.368], [0.575, 3.495, 9.3], [6.098, 5.889, 9.762], [6.4, 3.985, 6.756], [5.456, 10.363, 10.482], [2.382, 1.536, 11.839], [7.522, 1.304, 12.469], [7.18, 6.887, 5.904], [9.618, 8.591, 7.262], [3.897, 1.211, 12.249], [2.889, 2.609, 8.272], [0.655, 9.217, 9.538], [0.571, 3.418, 10.906], [7.419, 4.983, 9.386], [6.654, 5.325, 5.814], [0.034, 4.833, 11.455], [2.307, 5.9, 5.553], [6.117, 7.909, 5.173], [4.916, 5.378, 10.798], [0.992, 3.598, 6.747], [4.118, 4.283, 9.917], [8.722, 7.001, 5.344], [9.891, 7.419, 11.315], [6.251, 1.048, 8.32], [8.091, 9.01, 7.627], [5.625, 4.669, 12.062], [3.432, 8.661, 8.199], [2.042, 0.68, 10.494], [1.29, 1.106, 12.998], [0.709, 1.144, 8.194], [7.471, 3.772, 10.477], [4.889, 4.062, 7.326], [9.353, 5.916, 11.212], [2.571, 5.163, 8.027], [4.986, 8.916, 5.798], [1.844, 8.106, 11.622], [1.509, 0.041, 9.095], [10.273, 9.869, 11.844], [0.806, 8.001, 5.306], [0.138, 6.085, 6.971], [6.625, 2.439, 6.175], [6.221, 0.411, 12.993], [7.619, 1.052, 10.853], [8.169, 5.481, 12.319], [10.136, 2.147, 11.333], [8.747, 5.848, 9.7], [3.415, 7.982, 11.28], [2.778, 10.134, 8.191], [0.424, 8.633, 11.055], [1.266, 2.675, 8.081], [3.678, 4.028, 8.393], [6.469, 0.862, 6.696], [3.979, 6.489, 11.486], [4.929, 10.472, 12.015], [7.325, 2.86, 12.897], [7.447, 4.266, 7.956], [7.717, 10.283, 6.639], [4.834, 8.659, 7.404], [3.55, 8.438, 5.112], [6.793, 0.273, 9.665], [1.484, 5.181, 6.801], [7.299, 7.582, 7.389], [2.055, 3.096, 11.512], [7.744, 9.549, 9.132], [8.918, 0.934, 13.231], [5.354, 0.035, 5.771], [4.177, 9.063, 12.214], [2.321, 7.546, 5.734], [5.708, 2.866, 18.828], [10.358, 0.686, 19.739], [3.698, 4.351, 23.837], [6.144, 7.845, 23.885], [8.218, 2.438, 18.122], [6.464, 6.093, 22.073], [7.58, 0.845, 22.353], [2.873, 4.383, 20.128], [3.743, 6.09, 21.877], [4.008, 10.078, 15.019], [10.318, 7.888, 19.886], [8.997, 9.593, 21.876], [7.581, 4.344, 22.359], [8.951, 7.845, 23.834], [3.697, 0.846, 23.828], [2.332, 7.842, 22.355], [6.139, 0.84, 23.878], [1.458, 4.33, 18.4], [2.638, 6.159, 18.163], [0.57, 4.305, 16.433], [9.104, 9.558, 19.719], [5.891, 5.15, 14.683], [8.945, 0.847, 23.829], [4.987, 0.53, 19.465], [1.184, 7.79, 18.308], [10.245, 6.093, 23.462], [4.529, 3.357, 14.778], [2.332, 4.344, 22.359], [4.997, 9.591, 23.456], [6.462, 2.595, 22.071], [1.217, 9.594, 22.075], [6.202, 9.678, 15.314], [2.693, 0.847, 16.296], [6.143, 4.34, 23.888], [8.891, 7.258, 15.194], [8.991, 2.598, 21.877], [4.994, 6.092, 23.464], [2.329, 0.845, 22.357], [3.742, 2.601, 21.878], [9.281, 6.042, 19.83], [7.584, 7.843, 22.358], [7.03, 4.323, 18.081], [1.213, 6.092, 22.068], [7.864, 0.914, 20.258], [2.545, 7.801, 20.243], [7.797, 7.746, 20.236], [9.415, 2.523, 19.828], [8.949, 4.351, 23.834], [3.745, 9.591, 21.872], [1.212, 2.594, 22.067], [2.552, 0.9, 20.22], [2.355, 9.52, 18.215], [5.647, 5.758, 18.808], [0.026, 4.264, 20.034], [1.029, 0.644, 17.881], [8.109, 6.245, 18.104], [10.244, 9.592, 23.464], [3.88, 6.225, 19.703], [0.894, 7.841, 23.884], [0.888, 0.845, 23.886], [4.994, 2.593, 23.464], [4.92, 8.12, 19.4], [0.892, 4.341, 23.885], [7.926, 4.34, 20.058], [3.701, 7.844, 23.827], [3.592, 9.651, 19.792], [10.243, 2.594, 23.462], [6.618, 7.674, 18.448], [10.259, 9.473, 17.907], [6.656, 1.023, 18.506], [6.468, 9.592, 22.065], [8.991, 6.095, 21.876], [6.349, 8.363, 13.873], [0.329, 2.571, 18.249], [9.775, 5.961, 16.431], [9.921, 9.247, 15.815], [5.323, 4.216, 15.288], [6.217, 7.971, 16.479], [7.482, 9.588, 18.433], [5.509, 4.043, 16.586], [5.798, 0.915, 16.667], [8.332, 4.352, 16.428], [3.9, 2.447, 19.768], [9.71, 2.823, 16.502], [2.962, 2.834, 17.985], [0.572, 7.589, 16.453], [2.816, 10.29, 15.454], [1.81, 9.618, 15.181], [10.416, 0.93, 16.266], [8.088, 9.98, 15.561], [7.033, 6.879, 14.786], [0.143, 5.96, 18.336], [4.253, 2.227, 16.525]]}, "structure_after_r2SCAN": {"cell_angstrom": [10.5, 10.5, 29.0], "elements": "Si Si O O Si O O Si O Si Si Si O O O O Si Si O O O O Si O O O O O Si O Si O O O O O Si O Si O Si O O O O O O O O O Si O Si Si Si Si O Si O O O O O Si Si O O O O O O Si O O O O O O Hf O O O O O Hf O O Hf O Hf O O Hf O O O Hf Hf O Hf Hf O O Hf O O O O Hf Hf O Hf Hf Hf O O O O Hf O O O O O O O Hf O Hf Hf O O Hf O O O O Hf Hf Hf O Hf O O O O Sc Sc C O O O O O Sc Sc O O C O O O Sc O Sc", "tags": "100111101110010111010010101001011010100111000111111010001110000100111010112212212112222221111121121222211212222121211112221111112122212121211122111111111111111111111", "positions_angstrom": [[7.142, 4.148, 12.073], [10.06, 7.42, 6.21], [2.42, 7.739, 7.348], [3.653, 8.181, 9.693], [10.294, 0.805, 12.371], [0.613, 3.472, 9.334], [6.099, 5.865, 9.769], [6.4, 3.985, 6.756], [5.435, 10.362, 10.447], [2.393, 1.435, 11.875], [7.547, 1.224, 12.408], [7.18, 6.887, 5.904], [9.618, 8.591, 7.262], [3.894, 1.064, 12.297], [2.889, 2.609, 8.272], [0.668, 9.181, 9.512], [0.612, 3.35, 10.94], [7.415, 4.949, 9.409], [6.654, 5.325, 5.814], [0.074, 4.766, 11.488], [2.307, 5.9, 5.553], [6.117, 7.909, 5.173], [4.92, 5.337, 10.8], [0.992, 3.598, 6.747], [4.137, 4.234, 9.914], [8.722, 7.001, 5.344], [9.96, 7.343, 11.294], [6.251, 1.048, 8.32], [8.091, 9.01, 7.627], [5.621, 4.662, 12.084], [3.432, 8.661, 8.199], [2.041, 0.634, 10.499], [1.285, 0.992, 13.017], [0.709, 1.144, 8.194], [7.44, 3.759, 10.51], [4.889, 4.062, 7.326], [9.4, 5.847, 11.22], [2.571, 5.163, 8.027], [4.986, 8.916, 5.798], [1.881, 8.139, 11.633], [1.502, 0.027, 9.092], [10.262, 9.809, 11.805], [0.806, 8.001, 5.306], [0.138, 6.085, 6.971], [6.625, 2.439, 6.175], [6.307, 0.275, 12.906], [7.663, 1.021, 10.789], [8.224, 5.413, 12.353], [10.164, 2.087, 11.354], [8.768, 5.778, 9.723], [3.44, 7.934, 11.271], [2.778, 10.134, 8.191], [0.45, 8.59, 11.03], [1.266, 2.675, 8.081], [3.678, 4.028, 8.393], [6.469, 0.862, 6.696], [3.921, 6.413, 11.443], [4.981, 10.379, 12.012], [7.344, 2.762, 12.836], [7.447, 4.266, 7.956], [7.717, 10.283, 6.639], [4.834, 8.659, 7.404], [3.55, 8.438, 5.112], [6.784, 0.251, 9.651], [1.484, 5.181, 6.801], [7.299, 7.582, 7.389], [2.084, 3.007, 11.565], [7.728, 9.522, 9.123], [8.914, 0.855, 13.214], [5.354, 0.035, 5.771], [4.305, 8.932, 12.204], [2.321, 7.546, 5.734], [6.598, 2.297, 18.739], [11.223, 0.079, 19.652], [4.615, 3.766, 23.76], [7.06, 7.26, 23.808], [9.117, 1.868, 18.054], [7.38, 5.508, 21.996], [8.497, 0.26, 22.276], [3.755, 3.81, 20.067], [4.659, 5.505, 21.8], [4.811, 9.571, 15.03], [11.203, 7.292, 19.811], [9.914, 9.008, 21.799], [8.497, 3.759, 22.282], [9.868, 7.261, 23.757], [4.614, 0.261, 23.751], [3.248, 7.257, 22.278], [7.055, 0.256, 23.801], [2.342, 3.755, 18.305], [3.512, 5.582, 18.084], [1.442, 3.724, 16.357], [9.965, 8.954, 19.636], [6.686, 4.67, 14.56], [9.861, 0.262, 23.752], [5.848, -0.05, 19.337], [2.048, 7.182, 18.209], [11.162, 5.508, 23.385], [5.276, 2.921, 14.738], [3.248, 3.76, 22.282], [5.913, 9.006, 23.38], [7.379, 2.01, 21.994], [2.134, 9.009, 21.998], [7.027, 9.14, 15.339], [3.519, 0.343, 16.319], [7.059, 3.755, 23.812], [9.706, 6.67, 15.059], [9.907, 2.014, 21.8], [5.911, 5.507, 23.388], [3.245, 0.26, 22.28], [4.658, 2.016, 21.801], [10.165, 5.458, 19.744], [8.5, 7.258, 22.281], [7.916, 3.755, 17.996], [2.129, 5.508, 21.991], [8.745, 0.331, 20.176], [3.43, 7.216, 20.167], [8.674, 7.165, 20.148], [10.318, 1.943, 19.751], [9.866, 3.766, 23.758], [4.661, 9.006, 21.795], [2.128, 2.009, 21.99], [3.443, 0.332, 20.138], [3.199, 8.923, 18.146], [6.534, 5.186, 18.744], [0.918, 3.687, 19.947], [1.842, 0.015, 17.805], [8.986, 5.678, 18.01], [11.16, 9.008, 23.387], [4.757, 5.652, 19.623], [1.81, 7.256, 23.808], [1.804, 0.26, 23.809], [5.91, 2.009, 23.386], [5.779, 7.547, 19.279], [1.808, 3.756, 23.808], [8.82, 3.759, 19.974], [4.617, 7.259, 23.75], [4.455, 9.072, 19.708], [11.159, 2.009, 23.384], [7.487, 7.093, 18.356], [11.089, 8.844, 17.826], [7.542, 0.456, 18.441], [7.384, 9.007, 21.988], [9.907, 5.51, 21.799], [7.135, 8.0, 13.77], [1.255, 1.968, 18.18], [10.621, 5.375, 16.321], [10.745, 8.654, 15.738], [6.13, 3.743, 15.208], [7.065, 7.405, 16.384], [8.337, 9.01, 18.346], [6.413, 3.548, 16.474], [6.695, 0.415, 16.58], [9.204, 3.76, 16.344], [4.791, 1.885, 19.692], [10.584, 2.247, 16.451], [3.91, 2.375, 17.9], [1.408, 6.994, 16.349], [3.63, 9.789, 15.475], [2.611, 9.127, 15.207], [11.197, 0.337, 16.221], [8.936, 9.388, 15.464], [7.855, 6.422, 14.55], [1.001, 5.37, 18.232], [5.129, 1.714, 16.463]]}, "run_times": ["melt and quench of 2 cells with the learned potential PET-MAD, 64 runs (165 atoms): 2,082 to 5,912 s each on 4 vCPUs (AMD EPYC, Intel Xeon).", "r²SCAN relaxation, 128 runs (165 atoms): 123 to 1,053 s each on 16 vCPUs (AMD EPYC, Intel Xeon).", "HSE06 single point, 4 runs (165 atoms): 531 to 640 s each on 16 vCPUs (AMD EPYC, Intel Xeon)."]}